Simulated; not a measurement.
{"formula": "Cu5Zn", "space_group": "C2/m", "property": "Bader charges", "method": {"name": "r²SCAN, with Bader's analysis of the density", "program": "our DFT code", "known_error": "In our tests on over 100 crystals, our DFT code's and VASP's mean charges of an element differed by 0.01 e in the median, and by about 0.3 e at most, in perchlorates, where our DFT code's match a calculation with all the electrons."}, "notes": ["A Bader charge is not an oxidation state: in a salt it's usually smaller, and in an alloy it also counts how the atoms share the space.", "Our own script averages the atoms' charges, and gives any maximum of the density on a bond between two like atoms of a non-metal or metalloid to those atoms.", "Electrons between the atoms, as in an electride, count as an atom's unless the density has a maximum there."], "values": {"mean_charges_e": {"Cu": -0.05, "Zn": 0.24}, "mean_basin_volumes_Å3": {"Cu": 11.8, "Zn": 11.6}}, "structure": {"cell": {"a": 8.071, "b": 3.611, "c": 5.104, "beta": 108.53}, "sites": [["Cu", "2a", 0, 0, 0], ["Cu", "4i", 0.3323, 0, 0.1641], ["Cu", "4i", 0.3334, 0, 0.6691], ["Zn", "2c", 0, 0, 0.5]], "relaxed_in": "r²SCAN", "starting_structure": "a calculated one from the Alexandria database"}, "ground_state": {"method": "r²SCAN", "program": "our DFT code", "energy_above_hull_meV_per_atom": 1, "magnetic_order": "none"}, "run_times": {"this_property": ["Our DFT code, r²SCAN single point with Bader charges (6 atoms, 1,200 k-points): 42 s on 4 vCPUs (AMD EPYC)."]}}